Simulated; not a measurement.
{"formula": "RbKH2", "space_group": "R-3m", "property": "spin–orbit splittings at the band edges", "method": {"name": "r²SCAN with spin–orbit coupling", "program": "dft", "known_error": "In our tests on 11 semiconductors with no atom heavier than tellurium, r²SCAN's split-off energies were typically 5% under the measured ones (in Carrier and Wei, arXiv:cond-mat/0403409), while its gaps are usually too narrow, and its spin splittings have had only one test against measurement (Sakano et al., arXiv:1205.3005)."}, "notes": ["The bands, and so the gap, were made self-consistent with spin–orbit coupling, with no atom moved.", "The crystal has an inversion, which with time reversal keeps every level twofold, so no band's spins are split.", "The remaining notes are on the crystal's structure and ground state.", "The gap in r²SCAN is typically 20 to 30% too narrow, by our tests."], "values": {"r²SCAN_gap_without_the_coupling_eV": 3.54, "r²SCAN_gap_with_the_coupling_eV": 3.54, "valence_top_at": "Γ", "conduction_bottom_at": "Γ", "valence_spin_splitting_meV": 0, "valence_spin_splitting_coefficient_α_eV_Å": 0, "conduction_spin_splitting_meV": 0, "conduction_spin_splitting_coefficient_α_eV_Å": 0}, "structure": {"cell": {"a": 4.118, "c": 20.262}, "sites": [["Rb", "3a", 0, 0, 0], ["K", "3b", 0, 0, 0.5], ["H", "6c", 0, 0, 0.2457]], "relaxed_in": "r²SCAN", "starting_structure": "a calculated one from the Alexandria database"}, "ground_state": {"method": "r²SCAN", "program": "dft", "energy_above_hull_meV_per_atom": 4, "magnetic_order": "none"}, "notes_on_the_results": {"notes": ["Without the coupling, neither edge is a threefold level that lies clear of the other bands, so no split-off energy is given."]}, "run_times": {"this_property": ["r²SCAN+SOC single point with band energies (4 atoms, 108 k-points, with a search for the band edges over many further k-points): 4 s on 16 vCPUs (Intel Xeon)."]}}